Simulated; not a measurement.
{"formula": "MnSAt", "space_group": "Pmmn", "property": "band gap", "method": {"name": "HSE06, without phonons or spin–orbit coupling", "program": "dft", "known_error": "In our tests HSE06 left no gap in two magnets that are measured to have one of about 1 eV or more."}, "notes": ["The calculation keeps the crystal's symmetry, so it could miss a gap that needs orbitals or charges to order, or atoms to pair.", "The remaining notes are on the crystal's structure and ground state.", "Nearly all the compounds of At from which the hull is built are copies of like elements' compounds, so a missing competing phase is likelier than usual.", "Spin–orbit coupling, left out unless a result names it, is strong in At. In our r²SCAN tests it raised four astatides' formation energies by 0.2 eV per At atom, lowered KAtF₄'s by as much, and narrowed the astatides' gaps by up to 0.9 eV.", "r²SCAN+rVV10 can give a metal moments that are too large, or that the real one lacks, and can choose the wrong order.", "r²SCAN's large moments on Mn made several metals' volumes over 5% too large in our tests."], "caution": "The crystal's structure or ground state is in some doubt; see the notes after the results.", "values": {"band_gap_eV": 0.0}, "structure": {"origin_choice": 2, "cell": {"a": 3.752, "b": 4.837, "c": 8.914}, "sites": [["Mn", "2a", 0.25, 0.25, 0.0974], ["S", "2b", 0.25, 0.75, 0.0753], ["At", "2b", 0.25, 0.75, 0.6577]], "relaxed_in": "r²SCAN+rVV10", "starting_structure": "a guess, made by putting other elements into a structure that a learned potential had relaxed, and scaling its cell"}, "ground_state": {"method": "r²SCAN+rVV10", "program": "dft", "energy_above_hull_meV_per_atom": 76, "band_gap_eV": 0.0, "band_gap_with_spin_orbit_eV": 0.0, "magnetic_order": "antiferromagnetic", "kind_of_order_is_decided_in_this_method": false}, "notes_on_the_results": {"notes": ["The remaining notes are on the crystal's structure and ground state.", "The magnetic order is undecided, since the lowest states are too close to rank with confidence.", "Against the structure on which the magnetic orders were first compared, the lowest one's relaxation shifts atoms by up to 0.07 Å."]}, "run_times": {"this_property": ["HSE06 single point with band energies (12 atoms, 72 k-points, bands at 8 k-points, spin-polarised): 2.5 min on 16 vCPUs (Intel Xeon).", "HSE06 single point with band energies (12 atoms, 72 k-points, bands at 8 k-points, spin-polarised): 2.9 min on 32 vCPUs (Intel Xeon).", "PBEsol+U single point, 2 runs (12 atoms, 12 k-points, spin-polarised): 25 s each on 4 vCPUs (Intel Xeon).", "PBEsol+U search for the lowest filling of the orbitals (12 atoms, 12 k-points, spin-polarised, light settings): 41 s on 4 vCPUs (Intel Xeon).", "Together these used 2.3 vCPU-hours."]}}